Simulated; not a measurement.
{"material": "Y(0001) on LaOBr(001) (matlockite structure)", "family": "metal films on oxides and halides", "design": {"metal": "Y(0001)", "substrate": "LaOBr(001)"}, "interface": "Y(0001) on LaOBr(001) (matlockite structure)", "metal_structure": "hcp", "model": "A clean film on a clean face, at 0 K. It is strained to a common cell with at least six of its atoms to a layer, and never to a smaller one or a multiple of that, even where the two lattices match, so it usually meets the face at many different sites. The work of adhesion is the work to part them, or twice the metal's surface energy if that is less. The contact angle follows from it by the Young–Dupré equation.", "method": "r²SCAN+rVV10 with PAW at 450 eV, in the DFT code. The learned potential PET-MAD searched for the face's reconstruction and the film's placing, and DFT relaxed the lowest that it found, with the ceramic's lower half held and the film's outer layers rigid. There is no dipole correction. Each material's crystal and surface energy, and an insulator's band edges, were calculated once beforehand, and aren't among this design's timed runs.", "check_against_measurements": {"summary": "The work of adhesion was compared with published wetting, mostly read at second hand (Harding 1970, Ogino 1973, Li 1992, Gladkikh 2015, and others). Nearly all is of liquid drops, whose works were divided by 0.78, the median ratio of the liquids' measured tensions to the calculated surface energies. On 46 pairs, changes were 0.73 J/m² off, against 0.84 for predicting none, but changes of substrate alone were no better than predicting none, and Fe, Co and Ni on silica came out about 1 J/m² too low. So the least change is supported only for a change of metal. A single contact angle, fitted to all pairs, does better, at 0.60. Pairs that reacted in the laboratory were left out, though some are allowed here, such as Ti on MgO. The angle was not scored, and the height and the barrier are unchecked. Three pairs that were found later, on Y₂O₃ and BaTiO₃, were missed by 0.4 to 0.6 J/m², and leave those figures nearly as they are. Only 16 of the listed crystals were compared, so the rest are unchecked, as are films of Sb, Bi and compounds.", "properties": {"work of adhesion": {"bar": "missed, with an error in a change of 0.73 J/m² where at most 0.45 was allowed, and 73% of signs right where 80% were needed", "least_change_taken_as_resolved": "0.8 J/m²"}}, "failed": {"a work of adhesion's change between two substrates": "an error in a change of 0.68 J/m², against a bar of 0.45 and 0.60 for predicting no change"}}, "warnings": ["A barrier below about 1 eV may be no barrier at all, since r²SCAN's Fermi level stops near its own conduction edge, which lies up to 0.8 eV below HSE06's."], "work_of_adhesion_J_per_m2": 0.63, "work_to_part_J_per_m2": 0.63, "work_to_part_before_sides_relax_J_per_m2": 0.69, "work_to_part_by_PET_MAD_J_per_m2": 0.58, "given_back_as_sides_relax_J_per_m2": {"film": 0.02, "ceramic": 0.05}, "contact_angle_degrees": 119, "metal_surface_energy_J_per_m2": 1.21, "ceramic_surface_energy_mean_of_both_faces_J_per_m2": 0.23, "first_layer_above_highest_ceramic_atom_angstrom": 2.41, "first_layer_to_nearest_ceramic_atom": {"Y–Br": {"least_angstrom": 2.81, "mean_angstrom": 3.04, "film_atoms": 12, "film_atoms_near_the_least": 12, "near_means_within_angstrom": 0.35}, "Y–La": {"least_angstrom": 4.28, "mean_angstrom": 4.47, "film_atoms": 12, "film_atoms_near_the_least": 9, "near_means_within_angstrom": 0.35}, "Y–O": {"least_angstrom": 5.15, "mean_angstrom": 5.43, "film_atoms": 12, "film_atoms_near_the_least": 6, "near_means_within_angstrom": 0.35}}, "in_the_top_angstrom_of_a_cell_of_the_bare_face": "1 Br", "area_angstrom2": 137.3, "film_principal_strains": [0.0388, -0.0537], "angle_as_laid_between_film_shortest_in_plane_bond_and_face_shortest_repeat_degrees": 5.7, "k_mesh": [3, 2, 1], "electron_barrier_with_HSE06_edges_eV": 0.76, "ceramic_HSE06_gap_on_its_mesh_eV": 5.18, "barrier_range_over_the_middle_atoms_eV": 0.16, "barrier_definition": "The bulk's HSE06 conduction edge, lined up on the electrostatic potential at the slab's middle atoms, less the slab's r²SCAN+rVV10 Fermi level. The range is the span of those atoms' line-ups. That span is between single sites of a thin, relaxed slab, and isn't the mean's error. In 173 test designs the innermost atoms alone moved the mean by at most about 0.25 eV.", "bulk_HSE06_and_r2SCAN_edges_seconds_on_16_CPUs": 27, "crystals": ["LaOBr is indexed in P4/nmm, with a = 4.143 Å, c = 7.410 Å, as DFT relaxed it. It started from the Crystallography Open Database's entry 1530049, which PET-MAD relaxed first."], "structure_relaxed_by_PET_MAD": {"cell_angstrom": [[4.143, 8.287, 0.0], [-12.43, 8.287, 0.0], [0.0, 0.0, 35.252]], "elements": ["Br", "Br", "Br", "Br", "Br", "Br", "Br", "Br", "La", "La", "La", "La", "La", "La", "La", "La", "O", "O", "O", "O", "O", "O", "O", "O", "O", "O", "O", "O", "O", "O", "O", "O", "La", "La", "La", "La", "La", "La", "La", "La", "Br", "Br", "Br", "Br", "Br", "Br", "Br", "Br", "Br", "Br", "Br", "Br", "Br", "Br", "Br", "Br", "La", "La", "La", "La", "La", "La", "La", "La", "O", "O", "O", "O", "O", "O", "O", "O", "O", "O", "O", "O", "O", "O", "O", "O", "La", "La", "La", "La", "La", "La", "La", "La", "Br", "Br", "Br", "Br", "Br", "Br", "Br", "Br", "Y", "Y", "Y", "Y", "Y", "Y", "Y", "Y", "Y", "Y", "Y", "Y", "Y", "Y", "Y", "Y", "Y", "Y", "Y", "Y", "Y", "Y", "Y", "Y", "Y", "Y", "Y", "Y", "Y", "Y", "Y", "Y", "Y", "Y", "Y", "Y", "Y", "Y", "Y", "Y", "Y", "Y", "Y", "Y", "Y", "Y", "Y", "Y"], "positions_angstrom": [[-6.217, 8.285, 5.5], [-6.217, 12.428, 5.5], [-2.073, 4.141, 5.5], [-2.073, 8.285, 5.5], [-2.073, 12.428, 5.5], [-10.36, 8.285, 5.5], [2.07, 4.141, 5.5], [2.07, 8.285, 5.5], [-8.289, 10.357, 7.087], [-8.289, 14.5, 7.087], [-4.145, 6.213, 7.087], [-4.145, 10.357, 7.087], [-8.289, 6.213, 7.087], [-0.002, 2.07, 7.087], [-0.002, 6.213, 7.087], [-0.002, 10.357, 7.087], [-8.289, 8.285, 8.278], [-8.289, 12.429, 8.278], [-4.146, 4.142, 8.278], [-4.146, 8.285, 8.278], [-4.146, 12.429, 8.278], [4.141, 8.285, 8.278], [-0.002, 4.142, 8.278], [-0.002, 8.285, 8.278], [-6.217, 10.357, 8.278], [-6.217, 14.5, 8.278], [-2.074, 6.214, 8.278], [-2.074, 10.357, 8.278], [-6.217, 6.214, 8.278], [-10.361, 10.357, 8.278], [2.07, 6.214, 8.278], [-2.074, 2.07, 8.278], [-6.217, 8.285, 9.472], [-6.217, 12.429, 9.472], [-2.074, 4.142, 9.472], [-2.074, 8.285, 9.472], [-2.074, 12.429, 9.472], [-10.36, 8.285, 9.472], [2.07, 4.142, 9.472], [2.07, 8.285, 9.472], [-8.287, 10.359, 10.97], [-8.287, 14.502, 10.97], [-4.143, 6.215, 10.97], [-4.143, 10.359, 10.97], [-8.287, 6.215, 10.97], [-0.0, 2.072, 10.97], [-0.0, 6.215, 10.97], [-0.0, 10.359, 10.97], [-6.197, 8.274, 13.094], [-6.194, 12.416, 13.069], [-2.087, 4.157, 13.09], [-2.077, 8.293, 13.104], [-6.206, 4.14, 13.105], [-10.347, 8.278, 13.056], [2.064, 4.144, 13.058], [2.056, 8.297, 13.073], [-8.278, 10.347, 14.451], [-8.276, 14.496, 14.432], [-4.14, 6.222, 14.511], [-4.137, 10.357, 14.504], [-8.281, 6.199, 14.483], [-0.001, 2.075, 14.437], [-0.01, 6.223, 14.459], [-0.004, 10.37, 14.49], [-8.284, 8.271, 15.74], [-8.282, 12.427, 15.693], [-4.134, 4.152, 15.796], [-4.131, 8.289, 15.806], [-4.135, 12.414, 15.787], [4.15, 8.293, 15.704], [-0.003, 4.154, 15.742], [0.002, 8.29, 15.772], [-6.203, 10.349, 15.756], [-6.211, 14.493, 15.724], [-2.059, 6.223, 15.799], [-2.055, 10.359, 15.805], [-6.201, 6.208, 15.788], [-10.367, 10.352, 15.703], [2.062, 6.217, 15.709], [-2.069, 2.081, 15.746], [-6.229, 8.288, 16.896], [-6.242, 12.43, 16.887], [-2.054, 4.145, 16.888], [-2.053, 8.29, 16.918], [-2.067, 12.43, 16.919], [-10.365, 8.284, 16.852], [2.081, 4.139, 16.822], [2.093, 8.281, 16.834], [-8.321, 10.363, 18.413], [-8.309, 14.504, 18.425], [-4.127, 6.319, 18.747], [-4.085, 10.312, 18.759], [-8.287, 6.094, 18.578], [-0.02, 2.101, 18.602], [0.118, 6.224, 18.789], [0.115, 10.395, 18.69], [-1.994, 6.5, 21.146], [-2.336, 3.015, 21.228], [1.425, 7.875, 21.274], [-5.062, 8.652, 21.232], [-5.418, 5.188, 21.275], [-1.674, 10.0, 21.161], [-8.138, 10.751, 21.257], [-8.515, 7.314, 21.24], [-4.719, 12.131, 21.186], [-11.321, 12.776, 21.259], [-11.607, 9.336, 21.27], [-7.81, 14.169, 21.253], [-3.007, 8.388, 23.949], [-3.349, 4.946, 23.968], [0.428, 9.786, 23.964], [-6.068, 10.492, 23.991], [-6.438, 7.029, 23.992], [-2.665, 11.841, 23.973], [-9.226, 12.576, 24.024], [-9.543, 9.124, 24.04], [-5.729, 13.952, 24.003], [0.09, 6.326, 23.973], [-12.67, 11.167, 23.997], [-8.882, 16.013, 24.004], [-2.006, 6.567, 26.91], [-2.352, 3.114, 26.91], [1.447, 7.948, 26.91], [-5.114, 8.639, 26.91], [-5.459, 5.186, 26.91], [-1.661, 10.02, 26.91], [-8.221, 10.71, 26.91], [-8.567, 7.258, 26.91], [-4.768, 12.092, 26.91], [-11.329, 12.782, 26.91], [-11.674, 9.329, 26.91], [-7.876, 14.163, 26.91], [-2.927, 8.408, 29.752], [-3.272, 4.956, 29.752], [0.526, 9.79, 29.752], [-6.035, 10.48, 29.752], [-6.38, 7.027, 29.752], [-2.582, 11.861, 29.752], [-9.142, 12.552, 29.752], [-9.488, 9.099, 29.752], [-5.689, 13.933, 29.752], [0.18, 6.337, 29.752], [-12.595, 11.171, 29.752], [-8.797, 16.005, 29.752]]}, "structure_relaxed_by_DFT": {"cell_angstrom": [[4.143, 8.287, 0.0], [-12.43, 8.287, 0.0], [0.0, 0.0, 35.252]], "elements": ["Br", "Br", "Br", "Br", "Br", "Br", "Br", "Br", "La", "La", "La", "La", "La", "La", "La", "La", "O", "O", "O", "O", "O", "O", "O", "O", "O", "O", "O", "O", "O", "O", "O", "O", "La", "La", "La", "La", "La", "La", "La", "La", "Br", "Br", "Br", "Br", "Br", "Br", "Br", "Br", "Br", "Br", "Br", "Br", "Br", "Br", "Br", "Br", "La", "La", "La", "La", "La", "La", "La", "La", "O", "O", "O", "O", "O", "O", "O", "O", "O", "O", "O", "O", "O", "O", "O", "O", "La", "La", "La", "La", "La", "La", "La", "La", "Br", "Br", "Br", "Br", "Br", "Br", "Br", "Br", "Y", "Y", "Y", "Y", "Y", "Y", "Y", "Y", "Y", "Y", "Y", "Y", "Y", "Y", "Y", "Y", "Y", "Y", "Y", "Y", "Y", "Y", "Y", "Y", "Y", "Y", "Y", "Y", "Y", "Y", "Y", "Y", "Y", "Y", "Y", "Y", "Y", "Y", "Y", "Y", "Y", "Y", "Y", "Y", "Y", "Y", "Y", "Y"], "positions_angstrom": [[-6.217, 8.285, 5.5], [-6.217, 12.428, 5.5], [-2.073, 4.141, 5.5], [-2.073, 8.285, 5.5], [-2.073, 12.428, 5.5], [-10.36, 8.285, 5.5], [2.07, 4.141, 5.5], [2.07, 8.285, 5.5], [-8.289, 10.357, 7.087], [-8.289, 14.5, 7.087], [-4.145, 6.213, 7.087], [-4.145, 10.357, 7.087], [-8.289, 6.213, 7.087], [-0.002, 2.07, 7.087], [-0.002, 6.213, 7.087], [-0.002, 10.357, 7.087], [-8.289, 8.285, 8.278], [-8.289, 12.429, 8.278], [-4.146, 4.142, 8.278], [-4.146, 8.285, 8.278], [-4.146, 12.429, 8.278], [4.141, 8.285, 8.278], [-0.002, 4.142, 8.278], [-0.002, 8.285, 8.278], [-6.217, 10.357, 8.278], [-6.217, 14.5, 8.278], [-2.074, 6.214, 8.278], [-2.074, 10.357, 8.278], [-6.217, 6.214, 8.278], [-10.361, 10.357, 8.278], [2.07, 6.214, 8.278], [-2.074, 2.07, 8.278], [-6.217, 8.285, 9.472], [-6.217, 12.429, 9.472], [-2.074, 4.142, 9.472], [-2.074, 8.285, 9.472], [-2.074, 12.429, 9.472], [-10.36, 8.285, 9.472], [2.07, 4.142, 9.472], [2.07, 8.285, 9.472], [-8.287, 10.359, 10.97], [-8.287, 14.502, 10.97], [-4.143, 6.215, 10.97], [-4.143, 10.359, 10.97], [-8.287, 6.215, 10.97], [0.0, 2.072, 10.97], [0.0, 6.215, 10.97], [0.0, 10.359, 10.97], [-6.172, 8.267, 13.07], [-6.169, 12.418, 13.036], [-2.082, 4.175, 13.088], [-2.059, 8.3, 13.103], [-6.178, 4.137, 13.099], [-10.336, 8.291, 13.019], [2.066, 4.164, 13.025], [2.062, 8.325, 13.055], [-8.257, 10.347, 14.513], [-8.253, 14.521, 14.491], [-4.12, 6.229, 14.64], [-4.107, 10.353, 14.605], [-8.25, 6.202, 14.564], [0.018, 2.104, 14.524], [0.009, 6.251, 14.567], [0.02, 10.389, 14.625], [-8.268, 8.272, 15.739], [-8.265, 12.442, 15.647], [-4.112, 4.163, 15.855], [-4.114, 8.294, 15.835], [-4.11, 12.418, 15.8], [4.172, 8.325, 15.715], [0.02, 4.181, 15.765], [0.034, 8.308, 15.807], [-6.183, 10.35, 15.734], [-6.19, 14.51, 15.694], [-2.037, 6.241, 15.864], [-2.032, 10.367, 15.866], [-6.185, 6.213, 15.819], [-10.35, 10.37, 15.683], [2.091, 6.248, 15.698], [-2.036, 2.107, 15.793], [-6.222, 8.298, 16.982], [-6.222, 12.435, 16.916], [-2.019, 4.172, 17.012], [-2.032, 8.303, 17.038], [-2.053, 12.437, 17.036], [-10.341, 8.294, 16.919], [2.119, 4.161, 16.866], [2.135, 8.307, 16.917], [-8.32, 10.397, 18.228], [-8.276, 14.514, 18.266], [-4.153, 6.312, 18.684], [-4.168, 10.308, 18.622], [-8.338, 6.122, 18.481], [0.089, 2.242, 18.591], [0.206, 6.281, 18.666], [0.177, 10.312, 18.641], [-2.007, 6.446, 21.006], [-2.29, 2.93, 21.099], [1.309, 7.848, 21.15], [-5.081, 8.632, 21.105], [-5.488, 5.173, 21.212], [-1.728, 10.056, 21.011], [-8.148, 10.696, 21.022], [-8.546, 7.338, 21.153], [-4.737, 12.142, 21.036], [-11.493, 12.721, 21.073], [-11.606, 9.266, 21.227], [-7.832, 14.132, 21.044], [-3.066, 8.367, 23.847], [-3.414, 4.926, 23.87], [0.332, 9.784, 23.851], [-6.162, 10.481, 23.861], [-6.51, 7.026, 23.935], [-2.767, 11.829, 23.913], [-9.33, 12.533, 23.863], [-9.615, 9.102, 23.987], [-5.848, 13.935, 23.874], [0.007, 6.302, 23.867], [-12.762, 11.144, 23.902], [-8.988, 15.976, 23.91], [-2.015, 6.555, 26.791], [-2.361, 3.102, 26.791], [1.438, 7.936, 26.791], [-5.123, 8.627, 26.791], [-5.468, 5.174, 26.791], [-1.67, 10.008, 26.791], [-8.23, 10.699, 26.791], [-8.576, 7.246, 26.791], [-4.778, 12.08, 26.791], [-11.338, 12.77, 26.791], [-11.683, 9.318, 26.791], [-7.885, 14.152, 26.791], [-2.936, 8.397, 29.633], [-3.282, 4.944, 29.633], [0.517, 9.778, 29.633], [-6.044, 10.468, 29.633], [-6.389, 7.016, 29.633], [-2.591, 11.85, 29.633], [-9.151, 12.54, 29.633], [-9.497, 9.087, 29.633], [-5.698, 13.921, 29.633], [0.171, 6.325, 29.633], [-12.604, 11.159, 29.633], [-8.806, 15.993, 29.633]]}, "notes_on_the_results": {"warnings": ["The ceramic's top, from which the height is taken, is at its highest Br, and 0.21 Å above the bare face's. Of the atoms in its outer 1 Å, 5 of 8 Br have risen by 0.12 to 0.21 Å and 2 of 8 Br have sunk by 0.21 to 0.25 Å. The rest have kept their heights within 0.1 Å.", "The ceramic itself would cleave for less than the work of adhesion, at 0.47 J/m²."]}, "run_times": ["search of a film's placings with PET-MAD (144 atoms): 73 s on 16 vCPUs (AMD EPYC).", "r²SCAN+rVV10 relaxation of a slab, 5 runs (48 to 144 atoms): 41 to 940 s each on 16 vCPUs (AMD EPYC, Intel Xeon).", "r²SCAN+rVV10 levels of a slab (144 atoms): 285 s on 16 vCPUs (Intel Xeon)."]}